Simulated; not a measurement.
{"material": "amorphous SiO₂/largely crystalline HfO₂ with an oxide layer of 50% Sn and 50% Ti, at 10.9×10¹⁴ cations/cm²", "family": "thinner and thicker dipole layers between amorphous silica and largely crystalline hafnia", "design": {"dopant": "Ti", "codopant": "Sn", "share": 50, "cations": 12}, "added_cations_1e14_per_cm2": {"Sn": 5.44, "Ti": 5.44}, "method": "Learned potentials made this structure. NEP89 quenched the two films, and PET-MAD relaxed them, and then, with every mass set to 25 u, melted the middle of the stack at 5000 K, held it at 3200 K for 4.5 ps, cooled it to 1400 K in 9 ps and then to 100 K, and relaxed it. r²SCAN at 500 eV (PAW, Γ point, dipole correction) then relaxed it for up to 12 steps, towards 0.12 eV/Å. Atoms tagged 0 stayed where the potentials put them, and those tagged 2 moved as one body. The undoped stacks' and crystalline oxides' values were calculated beforehand in the DFT code, with the same PAW files. A threshold shift is the vacuum step of a blank, which is the same stack with a layer of HfO₂, less this stack's. The blank's layer has as many cations as this one. What HSE06 adds to the blank is taken from a blank with eight. No cell was tested for whether bonds still join the silica to the hafnia.", "check_against_measurements": "At this dose the method failed its check. With La, Al and Y, mean shifts from the blank were 0.37 V off, where predicting no shift gives 0.29, though the three came out in the measured order. From the stack with no layer, which wasn't the check's zero, they were 0.20 V off. The measured values were interpolated or scaled from other doses, and the other elements and quantities are unchecked at this one. No measured shift was compared for Sn. Measured with Ti alone, in other stacks: about +0.25 V for 1 nm of its oxide (Maeng et al., Applied Physics Letters 96, 082905, 2010).", "limits": "There is no silicon channel, gate metal or fixed charge, and the layer was put at the interface by hand. The potentials have no explicit long-range electrostatics. PET-MAD's energies favour large dipoles more than r²SCAN's do, so it probably exaggerates differences between layers. The slab's free faces can set its gap. The melt's height is fixed by an assumed volume for each oxide, which the added thickness mostly repeats.", "note": "This is one small glass. Its step scatters from glass to glass by 0.6 to 1.2 V, depending on the layer, so only the mean of many is a prediction. A state's shares are as the DFT code divides it among the atoms, and another division would give other shares.", "zero_of_the_shifts": "The blank only adds HfO₂ to HfO₂, which should shift nothing, yet its vacuum step lies 0.41 ± 0.05 V from that of the stack with no layer, for an unknown cause. So the zero of these shifts is unsure by about that much, and those from the blank were mostly more negative than the measured ones. This layer's mean shift is negative from the blank and positive from the stack with no layer, so the calculation doesn't show which way it moves a threshold.", "threshold_shift_of_all_cells_V": {"mean": -0.137, "standard_error": 0.065, "cells": 120, "mean_from_the_stack_with_no_layer": 0.294}, "r2SCAN": {"vacuum_step_hafnia_less_silica_eV": -0.812, "slab_gap_eV": 2.714, "highest_filled_state_shares": {"O": 0.95, "Si": 0.0, "Hf": 0.05, "Ti": 0.0, "Sn": 0.0}, "lowest_empty_state_shares": {"O": 0.23, "Si": 0.01, "Hf": 0.0, "Ti": 0.69, "Sn": 0.06}, "threshold_shift_V": -0.445, "largest_force_left_eV_per_angstrom": 0.107, "dopants": {"Sn": {"effective_coordination_number": 5.41, "oxygen_bond_angstrom": 2.05, "share_of_its_oxygens_on_Si": 0.17, "share_of_its_oxygens_on_Hf": 0.45}, "Ti": {"effective_coordination_number": 4.32, "oxygen_bond_angstrom": 1.874, "share_of_its_oxygens_on_Si": 0.22, "share_of_its_oxygens_on_Hf": 0.35}}, "Si_O_Si_bridges": 44, "oxygens_on_one_Si": 8, "O_O_bonds": 0}, "HSE06_on_that_structure": {"vacuum_step_hafnia_less_silica_eV": -0.851, "slab_gap_eV": 3.885}, "structure_from_the_learned_potentials": {"cell_angstrom": [10.5, 10.5, 31.0], "elements": "O Si Si O O Si Si O O Si O O Si O O O O O Si O O O O O O O O O Si O O Si O O O Si Si O O O Si O O O Si O O Si O O Si Si Si O Si O O O O Si O O Si Si Si O Si Si O O O O Hf Hf O Hf Hf O O O Hf Hf O O O O O O O O O O Hf O O O Hf Hf Hf O O O O O O Hf O Hf O O O O O O O O O Hf Hf Hf O O O Hf O O O Hf O O Hf Hf Hf O O Hf O O Hf O O Hf O Hf O O O O O Ti Sn O O O Ti O Ti O O O Ti O Sn O O Sn O Sn Ti O O Sn O O O O Ti O O Sn", "tags": "100010111110100100110000101010101110111100001000010111000110101000100110121112112212122212122221121221112221121211222221211111121211212222111122111111111111111111111111111111111111", "positions_angstrom": [[10.284, 0.038, 10.303], [2.773, 7.508, 6.38], [5.548, 6.995, 7.184], [3.584, 1.217, 8.125], [2.643, 1.78, 10.426], [3.217, 6.475, 8.89], [10.41, 4.911, 10.86], [2.039, 3.86, 17.667], [5.231, 2.006, 10.036], [4.637, 9.659, 11.773], [8.246, 2.528, 9.506], [2.497, 7.604, 7.979], [2.632, 3.202, 11.21], [8.548, 8.969, 6.222], [0.393, 4.509, 6.958], [8.663, 0.094, 12.432], [6.854, 7.806, 7.696], [10.115, 5.268, 9.321], [3.916, 1.099, 9.68], [4.242, 10.107, 10.242], [9.142, 8.653, 8.792], [6.147, 5.694, 6.422], [2.276, 0.732, 5.992], [8.913, 0.657, 7.759], [1.25, 4.014, 11.019], [10.33, 0.14, 5.614], [2.713, 2.802, 12.808], [8.212, 4.478, 7.665], [10.18, 10.397, 11.937], [4.796, 1.503, 5.842], [9.142, 4.08, 11.456], [2.027, 4.667, 6.912], [3.116, 6.557, 10.486], [7.32, 2.148, 11.915], [3.908, 4.047, 10.591], [0.05, 9.358, 9.212], [5.302, 3.633, 9.852], [10.435, 8.876, 12.408], [6.066, 10.309, 12.252], [2.126, 7.672, 12.484], [6.69, 4.342, 7.123], [7.545, 0.778, 5.498], [4.416, 7.71, 6.227], [2.776, 3.269, 6.502], [7.361, 0.548, 11.639], [5.593, 3.934, 8.265], [2.401, 5.958, 5.944], [9.656, 5.201, 7.774], [9.346, 6.672, 7.163], [0.892, 7.172, 19.67], [8.824, 0.057, 6.227], [1.063, 4.277, 16.442], [0.761, 7.739, 11.634], [0.882, 8.239, 10.08], [1.202, 10.078, 6.32], [2.55, 5.073, 8.4], [4.798, 6.534, 8.544], [0.042, 6.286, 11.683], [1.801, 3.791, 15.014], [6.364, 1.635, 6.255], [6.581, 4.259, 10.632], [6.475, 1.238, 7.838], [7.856, 3.288, 10.901], [3.366, 1.736, 6.609], [7.773, 1.135, 8.821], [0.888, 9.844, 7.91], [3.481, 6.907, 12.047], [8.456, 7.984, 7.488], [6.737, 3.186, 6.01], [4.652, 8.06, 11.97], [7.429, 0.154, 10.059], [1.851, 8.677, 5.726], [4.524, 3.315, 21.302], [4.587, 2.245, 25.076], [4.317, 3.3, 16.506], [8.079, 3.126, 21.355], [1.057, 8.565, 21.369], [2.836, 1.097, 25.5], [1.066, 4.723, 20.028], [8.78, 9.437, 19.71], [2.834, 10.163, 23.973], [6.339, 10.161, 23.971], [7.53, 2.871, 17.094], [4.587, 3.498, 23.494], [5.395, 8.081, 15.572], [6.339, 8.788, 25.441], [9.837, 8.788, 25.452], [8.098, 8.75, 23.489], [8.06, 6.97, 19.994], [2.834, 6.35, 25.501], [4.457, 9.949, 20.003], [4.587, 0.774, 23.685], [9.834, 4.908, 23.977], [8.086, 6.026, 23.681], [6.338, 1.096, 25.499], [2.768, 9.874, 21.877], [8.128, 8.477, 21.407], [4.586, 7.496, 25.073], [2.767, 5.984, 19.982], [1.078, 8.75, 23.489], [8.089, 3.5, 23.492], [9.882, 9.949, 21.855], [6.222, 2.177, 21.554], [4.25, 9.272, 17.412], [1.086, 0.777, 23.684], [2.833, 4.909, 23.979], [4.585, 6.023, 23.686], [1.134, 3.262, 21.392], [10.069, 3.649, 16.747], [6.338, 3.538, 25.447], [2.92, 2.105, 21.558], [8.089, 0.777, 23.681], [7.681, 5.575, 15.765], [4.602, 1.987, 19.551], [1.085, 3.499, 23.497], [2.832, 8.789, 25.441], [6.336, 6.348, 25.5], [8.089, 2.244, 25.074], [6.336, 4.91, 23.976], [6.34, 5.985, 20.125], [4.588, 8.748, 23.489], [2.918, 4.688, 21.811], [6.315, 7.435, 21.655], [6.195, 0.701, 20.043], [8.222, 4.387, 19.714], [9.881, 2.154, 21.612], [9.74, 4.613, 21.875], [8.088, 7.496, 25.072], [10.432, 8.48, 17.156], [9.832, 3.536, 25.451], [9.967, 0.706, 20.126], [8.769, 9.368, 17.733], [1.083, 7.497, 25.074], [9.876, 7.365, 21.713], [9.833, 6.344, 25.501], [9.837, 10.158, 23.974], [9.836, 1.093, 25.502], [1.084, 6.024, 23.685], [4.541, 8.476, 21.376], [6.27, 4.674, 21.671], [6.489, 9.931, 21.661], [9.812, 5.878, 20.291], [2.836, 3.539, 25.452], [1.086, 2.243, 25.079], [2.693, 6.913, 17.964], [2.751, 7.374, 21.469], [3.624, 10.424, 12.771], [0.987, 5.876, 16.243], [2.879, 1.101, 17.899], [1.168, 2.004, 14.003], [3.836, 4.479, 14.699], [4.135, 4.418, 19.506], [3.772, 5.69, 13.054], [8.031, 10.468, 15.998], [0.71, 7.007, 17.686], [9.766, 0.687, 17.953], [3.135, 10.484, 16.475], [1.169, 9.871, 19.83], [9.702, 5.96, 18.166], [5.105, 3.137, 13.928], [3.636, 3.05, 18.047], [1.141, 1.904, 19.849], [2.782, 0.626, 20.078], [2.449, 1.11, 14.962], [0.664, 0.996, 12.578], [6.14, 9.735, 16.48], [2.425, 8.839, 15.851], [8.294, 4.637, 17.546], [3.623, 7.701, 16.525], [4.427, 5.947, 15.915], [6.485, 5.64, 18.055], [8.988, 1.749, 16.469], [8.079, 1.565, 19.999], [4.625, 7.002, 19.875], [7.35, 8.061, 17.093], [10.183, 1.793, 14.9], [6.384, 6.545, 16.402], [4.811, 0.463, 15.554], [6.734, 10.423, 18.258], [4.185, 1.435, 13.852]]}, "structure_after_r2SCAN": {"cell_angstrom": [10.5, 10.5, 31.0], "elements": "O Si Si O O Si Si O O Si O O Si O O O O O Si O O O O O O O O O Si O O Si O O O Si Si O O O Si O O O Si O O Si O O Si Si Si O Si O O O O Si O O Si Si Si O Si Si O O O O Hf Hf O Hf Hf O O O Hf Hf O O O O O O O O O O Hf O O O Hf Hf Hf O O O O O O Hf O Hf O O O O O O O O O Hf Hf Hf O O O Hf O O O Hf O O Hf Hf Hf O O Hf O O Hf O O Hf O Hf O O O O O Ti Sn O O O Ti O Ti O O O Ti O Sn O O Sn O Sn Ti O O Sn O O O O Ti O O Sn", "tags": "100010111110100100110000101010101110111100001000010111000110101000100110121112112212122212122221121221112221121211222221211111121211212222111122111111111111111111111111111111111111", "positions_angstrom": [[10.275, 0.064, 10.276], [2.773, 7.508, 6.38], [5.548, 6.995, 7.184], [3.584, 1.217, 8.125], [2.583, 1.924, 10.341], [3.217, 6.475, 8.89], [10.364, 5.002, 10.876], [1.767, 4.385, 17.417], [5.195, 2.056, 10.069], [4.574, 9.797, 11.821], [8.248, 2.531, 9.508], [2.497, 7.604, 7.979], [2.608, 3.346, 11.115], [8.548, 8.969, 6.222], [0.393, 4.509, 6.958], [8.638, 0.092, 12.406], [6.854, 7.806, 7.696], [10.115, 5.268, 9.321], [3.869, 1.175, 9.688], [4.145, 10.198, 10.288], [9.142, 8.653, 8.792], [6.147, 5.694, 6.422], [2.276, 0.732, 5.992], [8.913, 0.657, 7.759], [1.243, 4.178, 11.008], [10.33, 0.14, 5.614], [2.659, 2.963, 12.699], [8.212, 4.478, 7.665], [10.169, 10.499, 11.918], [4.796, 1.503, 5.842], [9.141, 4.106, 11.464], [2.027, 4.667, 6.912], [3.103, 6.642, 10.468], [7.324, 2.178, 11.916], [3.914, 4.153, 10.532], [0.05, 9.358, 9.212], [5.308, 3.675, 9.85], [10.506, 9.013, 12.433], [6.029, 10.384, 12.254], [2.087, 7.672, 12.511], [6.69, 4.342, 7.123], [7.545, 0.778, 5.498], [4.416, 7.71, 6.227], [2.776, 3.269, 6.502], [7.335, 0.576, 11.64], [5.593, 3.934, 8.265], [2.401, 5.958, 5.944], [9.656, 5.201, 7.774], [9.346, 6.672, 7.163], [0.707, 7.833, 19.426], [8.824, 0.057, 6.227], [0.851, 4.813, 16.149], [0.729, 7.808, 11.665], [0.877, 8.261, 10.099], [1.202, 10.078, 6.32], [2.55, 5.073, 8.4], [4.798, 6.534, 8.544], [-0.062, 6.387, 11.691], [1.651, 4.232, 14.793], [6.364, 1.635, 6.255], [6.598, 4.285, 10.618], [6.475, 1.238, 7.838], [7.864, 3.308, 10.897], [3.366, 1.736, 6.609], [7.773, 1.135, 8.821], [0.888, 9.844, 7.91], [3.47, 7.014, 12.011], [8.456, 7.984, 7.488], [6.737, 3.186, 6.01], [4.586, 8.2, 11.987], [7.402, 0.174, 10.06], [1.851, 8.677, 5.726], [4.313, 3.986, 21.128], [4.4, 2.962, 24.868], [4.172, 3.825, 16.465], [7.884, 3.805, 21.156], [0.854, 9.24, 21.166], [2.649, 1.814, 25.292], [0.87, 5.381, 19.818], [8.646, 10.104, 19.504], [2.647, 10.88, 23.764], [6.152, 10.878, 23.762], [7.319, 3.486, 16.925], [4.399, 4.215, 23.286], [5.208, 8.643, 15.391], [6.152, 9.505, 25.232], [9.65, 9.504, 25.244], [7.91, 9.467, 23.281], [7.894, 7.671, 19.757], [2.647, 7.066, 25.293], [4.28, 10.582, 19.835], [4.4, 1.491, 23.477], [9.647, 5.624, 23.768], [7.899, 6.743, 23.473], [6.15, 1.813, 25.291], [2.574, 10.558, 21.677], [7.962, 9.169, 21.203], [4.399, 8.213, 24.864], [2.559, 6.642, 19.794], [0.891, 9.467, 23.281], [7.902, 4.217, 23.284], [9.692, 10.648, 21.644], [6.025, 2.863, 21.346], [4.036, 9.708, 17.307], [0.898, 1.494, 23.475], [2.646, 5.626, 23.771], [4.398, 6.74, 23.478], [0.934, 3.946, 21.202], [9.833, 4.234, 16.427], [6.151, 4.255, 25.239], [2.718, 2.792, 21.42], [7.902, 1.494, 23.472], [7.524, 6.132, 15.54], [4.355, 2.598, 19.413], [0.898, 4.216, 23.288], [2.645, 9.506, 25.232], [6.149, 7.065, 25.291], [7.902, 2.961, 24.866], [6.149, 5.627, 23.768], [6.192, 6.673, 19.925], [4.4, 9.465, 23.281], [2.734, 5.394, 21.609], [6.153, 8.12, 21.436], [6.005, 1.361, 19.867], [8.033, 5.063, 19.499], [9.689, 2.845, 21.391], [9.54, 5.307, 21.658], [7.901, 8.213, 24.864], [10.255, 9.066, 16.949], [9.645, 4.253, 25.242], [9.783, 1.394, 19.914], [8.612, 9.985, 17.542], [0.896, 8.214, 24.865], [9.694, 8.043, 21.5], [9.646, 7.061, 25.293], [9.65, 10.875, 23.766], [9.649, 1.81, 25.293], [0.897, 6.741, 23.477], [4.353, 9.113, 21.186], [6.08, 5.361, 21.453], [6.336, 10.625, 21.461], [9.63, 6.558, 20.071], [2.649, 4.256, 25.244], [0.898, 2.96, 24.87], [2.504, 7.378, 17.74], [2.547, 8.067, 21.259], [3.583, 10.601, 12.81], [0.797, 6.418, 15.967], [2.667, 1.62, 17.774], [0.989, 2.368, 13.86], [3.788, 4.811, 14.682], [3.833, 5.002, 19.291], [3.84, 5.777, 12.941], [7.79, 11.082, 15.823], [0.533, 7.568, 17.422], [9.577, 1.325, 17.726], [2.909, 10.932, 16.42], [0.98, 10.539, 19.632], [9.532, 6.543, 17.935], [4.989, 3.397, 13.927], [3.334, 3.618, 17.952], [0.988, 2.578, 19.668], [2.598, 1.272, 19.95], [2.23, 1.505, 14.875], [0.562, 1.2, 12.514], [5.951, 10.252, 16.373], [2.228, 9.298, 15.699], [8.111, 5.239, 17.34], [3.453, 8.176, 16.334], [4.316, 6.459, 15.703], [6.299, 6.269, 17.849], [8.745, 2.354, 16.248], [7.883, 2.244, 19.793], [4.434, 7.614, 19.697], [7.217, 8.641, 16.874], [9.971, 2.269, 14.696], [6.237, 7.116, 16.182], [4.574, 0.946, 15.528], [6.544, 10.962, 18.127], [4.007, 1.741, 13.76]]}, "run_times": ["melt and quench of 2 cells with the learned potential PET-MAD, 64 runs (180 atoms): 2,502 to 6,397 s each on 4 vCPUs (AMD EPYC, Intel Xeon).", "r²SCAN relaxation, 127 runs (180 atoms): 124 to 801 s each on 16 vCPUs (AMD EPYC, Intel Xeon).", "HSE06 single point, 4 runs (180 atoms): 538 to 1,555 s each on 16 vCPUs (AMD EPYC, Intel Xeon)."]}